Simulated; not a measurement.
{"formula": "ScIr2In", "space_group": "P4/mmm", "property": "electron–phonon coupling and superconductivity", "method": {"name": "Harmonic phonons and their coupling to the electrons by linear response in PBEsol, with spin–orbit coupling, and then the isotropic Eliashberg equations, with an assumed μ* of 0.13, the conventional value (arXiv:cond-mat/9604124), which we take at the phonons' root mean square energy", "program": "dft", "known_error": "In our tests on 11 heavy superconductors it gave 0.4 to 3.4 times the measured transition temperatures, and typically 0.8 times."}, "notes": ["The mesh of phonons stands for a supercell 11 Å wide. The electrons' smearing of 0.4 eV, with which the phonons were calculated, can hide a weak charge-density wave. For the sums over the Fermi surface, the phonons and their coupling were interpolated onto a much denser mesh.", "A transition temperature of zero means that none was found down to 0.1 K.", "It's in PBEsol since we don't run r²SCAN's linear response with spin–orbit coupling."], "caution": "Some of these results are doubtful; see the notes after them.", "structure": {"cell": {"a": 4.336, "c": 3.512}, "sites": [["Sc", "1a", 0, 0, 0], ["Ir", "2e", 0, 0.5, 0.5], ["In", "1c", 0.5, 0.5, 0]], "relaxed_in": "r²SCAN", "starting_structure": "a calculated one from the Open Quantum Materials Database"}, "values": {"electron_phonon_coupling_lambda": 0.1, "lambda_by_the_element_that_moves": {"Sc": 0.01, "Ir": 0.06, "In": 0.02}, "three_lowest_branches_share_of_lambda_percent": 52, "most_strongly_coupled_share_of_the_zone_that_gives_half_of_lambda_percent": 29, "superconducting_temperature_K": 0.0, "superconducting_temperature_at_other_mu_star_K": {"0.10": 0, "0.16": 0}, "superconducting_temperature_anisotropic_K": 0.0, "sommerfeld_coefficient_with_phonon_enhancement_mJ_per_K2_per_mol_of_formula_units": 1.9, "states_of_both_spins_at_fermi_level_per_eV_per_atom": 0.19, "plasma_energy_eV": 2.9, "root_mean_square_fermi_speed_1e6_m_per_s": 0.53, "coupling_weighted_logarithmic_mean_phonon_energy_meV": 13, "coupling_weighted_root_mean_square_phonon_energy_meV": 17, "lambda_times_mean_square_phonon_energy_meV2": 28, "phonon_energy_below_which_half_of_lambda_lies_meV": 13, "highest_phonon_energy_meV": 36}, "ground_state": {"method": "r²SCAN", "program": "dft", "energy_above_hull_meV_per_atom": 0, "magnetic_order": "none"}, "notes_on_the_results": {"notes": ["The values aren't for the structure given, but for the one to which it relaxes again in PBEsol without spin–orbit coupling, where its volume is 1.8% smaller.", "With an eighth of the points on the mesh for the Fermi surface, λ comes out within 1%. The full mesh's density of states is within 3% of the converged one. The phonons' own mesh wasn't refined."]}, "run_times": {"this_property": ["PBEsol single point (4 atoms, 128 k-points): 4 s on 4 vCPUs (Intel Xeon).", "PBEsol relaxation, 2 runs (4 atoms): 10 s (588 k-points, 5 steps) and 44 s (3,146 k-points, 6 steps) on 4 vCPUs (Intel Xeon).", "PBEsol+SOC DFPT electron–phonon coupling with its ground state, Boltzmann resistivity and Eliashberg equations (4 atoms, 432 k-points, 16-point q-mesh, 8,192-point fine k- and q-mesh): 17 min on 60 vCPUs (Intel Xeon).", "Together these used 17 vCPU-hours."]}}